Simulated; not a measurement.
{"film": "CoSi2", "face": "CoSi₂(110)", "precursor": "Co2(CO)8", "co_reactants": ["SiH4"], "about": "A calculated cycle of thermal atomic layer deposition (ALD), in growth on one face of the film itself, so it says nothing of nucleation on another material. Its values are calculated, and use a measurement only where they say so. The precursor and the process may never have been tried, and volatility wasn't calculated. * marks an adsorbed species, (g) a gas and (s) a solid. Formulas show which atoms are joined, and no multiple bonds.", "caveat": "In rev-vdW-DF2's tests of this slab with Cl, CO and an adatom, a finer k-mesh than the energies' moved an energy of adsorption by up to 0.03 eV (1.8%), a wider cell (where the site was the same) by 0.02 eV (1.3%), and more held layers by 0.03 eV (1.8%), where the percentages are of those energies' mean size.", "series": ["Thermal ALD on CoSi₂(110) with SiH4, in which the metal's precursor changes", "Thermal ALD on CoSi₂(110) from Co2(CO)8, in which the co-reactant changes", "Thermal ALD from Co2(CO)8 and SiH4, in which the film or its face changes"], "conditions": "Co2(CO)8 at 10 Pa for 2 s, then SiH4 at 100 Pa for 10 s, each followed by 5 s in vacuum. Single Co(CO)4 units are in equilibrium with larger molecules, which are taken to land as such units with no barrier.", "method": {"slab": "The slab was cut from the crystal at rev-vdW-DF2's lattice (a = 5.349 Å), and is 7.6 Å thick, with its lowest 60% of atoms held and Co and Si outermost. In rev-vdW-DF2 its surface energy is 16% above that of the lowest face that was tried, (111), at chemical potentials midway between those of the film's equilibria with its two neighbouring solids.", "dft": "Plane-wave PAW DFT in our DFT code. Each adsorbed fragment and each step was calculated alone on a slab about 11 to 14 Å wide. Learned potentials proposed poses and paths, and rev-vdW-DF2 gave the structures and the adsorbates' harmonic vibrations. r²SCAN+rVV10, optB88-vdW and RPBE are single points on those. optB88-vdW is close kin to rev-vdW-DF2, so their agreement shows little. RPBE has no dispersion, and can leave a molecule unbound on those structures, which acts as a false barrier to its landing, so its kinetics means little for bulky precursors.", "network": "The steps were listed by rule: the loss of each ligand, the scissions of small fragments, chosen transfers of H and of ligands, and the ways to volatile products. A step outside that list may be faster. A metal complex or silane that any of our cycles doses is taken only in the pose in which it lands, even where a step makes it on the face. Some have a form that is lower by 0.2 to about 2 eV, so such a step can be far too slow. No step here joins C* to C2*, which can matter. ", "rates": "Harmonic transition-state theory, on the adsorbates' own modes less a saddle's lowest, with those under 50 cm⁻¹ raised to that, and ideal gases with their full entropy. There's no tunnelling, and equivalent paths count once. Diffusion and a molecule's landing in its adsorbed state are assumed to have no barrier. An atom joins or leaves a solid, with no barrier, as a bare adatom. On a flat face a lone one usually lies well above the solid, so the last ligand may leave more easily at a real step or island. A metal atom can also do so with one of the face's O, as at a kink, and in a further run with one halogen. Either can give etching, which may or may not be real. Where DFT's layers of a compound film's own elements, or of Al or Zn, gather into islands, atoms also pass straight between those and the solids, which can speed etching as well as growth, though a step's values are a lone adatom's. Other atoms first have to leave theirs.", "simulation": "Our own mean-field rate equations, with 15 sites a nm² and nothing fitted to measurements, ran from the clean face for up to 100 cycles. Residues can go on building up for thousands, so even a growth that isn't marked as still changing may later fall, or stop. By-products never return, one with a metal, Si or B but no C or H leaves no faster than its vapour pressure in that functional allows (where it isn't also a reactant, and the calculated solids and 100 Pa of O2 can make it up; RPBE's is often many powers of ten above the others', and can give false etching), and the face keeps its structure. In a cycle, residues stay on top and block the face, and a solid that their chemical potentials favour is only noted. The precursor was also run by itself, on the steps that all its cycles on this face share, and once more with its metal's carbides, nitrides, oxides and phosphides free to grow and one atomic layer of the film within reach. Any carbon of its own can also become graphite, with no barrier, in a third such run, and in no other. In those three its own O, and its N except on a nitride, are crowded as its other fragments are. No other solid has a surface of its own, so the model can miss the growth of an oxide that ends a real window. The cycles ended sooner only where they repeated exactly, or were very slow to integrate. Any others are marked as still changing if their deposit varied by over 5% plus 0.005 atoms a nm² in the last 30, unless they swing. A swing's mean can depend on the time steps. The metal and each calculated compound of the film's two elements can grow, with no barrier to nucleation or to mixing, though a bare metal atom reaches a compound only through its pure solid, and one atomic layer of the earlier film can react in each cycle, or in the whole of a reactant's run by itself. Many windows rest on that depth. Si or B that nothing takes up stays adsorbed, so its dose limits itself by assumption. Bare foreign adatoms that are under 1e-20 a site name no solid, unless the face also holds islands of them, or bare carbon chains.", "crowding": "A fragment's binding weakens as in DFT's layers of it, or of one with the same two or more atoms other than H, and steeply beyond the densest, which a small cell can make too sharp for a large ligand. Any other, and NH3, is raised by the layer's spreading pressure times its van der Waals footprint, and if it's volatile by at most its binding. Any attraction in DFT's layers is left out, unless single atoms gather into islands. A gas with a calculated vapour pressure counts as volatile above 1e-4 Pa, a sharp switch that can itself start or stop the growth. Only this cycle's own layers lend their curves, so another cycle on this face may crowd the same fragment differently. A molecule that may lie on top of the layer takes almost no room, so one that evaporates slowly can pile up past a layer. A metal complex's saddle is raised as its reactants are, and any other by the mean of its two sides. There are no hydrogen bonds between unlike species, so NH3 and H2O are hindered too much. In 5678 of our rev-vdW-DF2 calculations of a fragment or a saddle in a layer of another, made after this rule was chosen, the mean rise was 0.52 eV, and 0.80 eV by this rule, whose mean error was 0.50 eV (77% of the rises' mean size). 40% of those layers were of O, CO, Cl or F, and 75% on pure metals. A full layer can jam, since a step's products need their whole size in it, which can give a false lack of growth. Growth can be very sensitive to those sizes: making one residue 7% smaller cut one cycle's a hundredfold, and giving fragments that differ only in H their own sizes, in place of one, moved some onsets by over 200 K, in several functionals alike. The model also assumes that H crowds only H, that bare metal atoms crowd only each other, that a co-reactant's own O, N, halogen, Si, B, Al or Zn species crowd only each other (but for O beside a halide or oxide precursor), and that all the rest crowd each other. In DFT's layers those groups do crowd each other. The assumption stands in for a real layer's defects and for reactions on top of it, so the groups' amounts can add up to more than a real face holds. One further run has a single group."}, "checks_against_measurements": ["This model missed our pass mark against published processes (70% of each outcome right, and temperatures within 50 K, better than guessing their median and 75% in order). So did an earlier version, whose cases guided its changes. It ran at its own doses, on flat faces, and is fitted to no case, but wasn't built blind to any. Growth counted, self-limited or not, at any temperature that the paper tried, unless one foreign solid stayed favoured. The figures are rev-vdW-DF2's. Its new cases are too few for a pass. Of 6 processes that grew the metal, it grew it in 3, but all of those are just old cases with one more dose. In 6 that grew an oxide or a nitride, it grew no metal, but nothing else either. For 7 precursors, its temperatures of decomposition were a mean 219 K from the published ones (42% of the absolute temperature; +162 K with its sign), or 120 K (23%; +40 K) if their carbon can become graphite, against 85 K for guessing their median. Many of the published ones are only upper bounds, and one is disputed. On the old cases, which are no test of the changes, it grew the metal in 19 of the 24 that did (RPBE in 4, and rev-vdW-DF2 in 2 if every adsorbate crowds every other), and wrongly in 3 of the 11 that didn't. It was off by 78 K (16%; +58 K) in 18 lowest reported temperatures of growth, against 47 K for guessing, and by 267 K (50%; +255 K) in 8 of decomposition, or 126 K (24%; +37 K) with graphite, against 86 K. Temperatures outside 50 to 650 °C count as those ends, and without graphite 9 of the 15 precursors didn't decompose below 650 °C. Most of the processes that grew the metal burn the ligands of Ru, Rh or Ir, and none confirms the model's growth from a chloride, or of a silicide or an aluminide.", "The model also missed our pass mark on published processes for Co, Cu, Ni, Pt, W and four nitrides, with no silicide or aluminide among them. They were listed beforehand, but the model was then changed after runs on closely related cycles, and a few weren't calculated. In rev-vdW-DF2 it grew the metal in 13 of 15 that did (7 if every adsorbate crowds every other, and 4 in RPBE), though two of those were only a Cu precursor's own decomposition. The count stayed at 13 until more of nitrogen's steps were added, which made it 14, but that came after these results had been seen, so the gain is no test. It grew the metal in just 2 of 12 more that had been set aside as poorer tests. It grew a conducting nitride in 2 of 10 that did, and only from 450 °C. Of 28 that gave an oxide, another nitride or nothing, it wrongly grew the conductor in 11 (4 with that crowding), and nothing in 14. With O₂ or O₃ as the only co-reactant, all 12 processes of Co, Cu, Ni and W really gave oxides, but it gave the metal in 7. It was off by a mean 122 K (23% of the absolute temperature; +89 K with its sign) in 11 lowest reported temperatures of growth, most of all on the nitrides, against 79 K for guessing their median. In 11 temperatures of decomposition, many only bounds and none on Cu or Ni, it was off by 264 K (51%; +264 K), or 135 K (26%; +84 K) with graphite, against 66 K. Those figures count as 650 °C the 2 that didn't grow below that, and the 7 that didn't decompose (1 with graphite).", "Against the tabulated enthalpies of 26 whole reactions of 12 precursors (halides, carbonyls and RuO₄), for each molecule of precursor, the mean absolute error was 1.57 eV (47% of the mean size) in rev-vdW-DF2, 1.59 (47%) in r²SCAN+rVV10, 1.94 (57%) in optB88-vdW and 1.76 (52%) in RPBE. Every one was too far uphill in every method, so the methods' spread doesn't show this error. VASP repeated three of them in all but RPBE, and was a further 0.05 to 0.36 eV uphill (2% to 13% of the error). In rev-vdW-DF2, 93 differences between them of over 0.3 eV (5.1 on average) were 15% off, and 95% had the right sign. So rev-vdW-DF2 missed our pass mark (0.5 eV and 15%). For 3 that burn two precursors' ligands, the mean absolute error was 5.53 eV (8.9% of the mean size) in rev-vdW-DF2, 4.46 (7.1%) in r²SCAN+rVV10, 5.67 (9.1%) in optB88-vdW and 4.88 (7.8%) in RPBE. So rev-vdW-DF2 missed our pass mark (the same).", "Against 15 barriers of small molecules on Ru, Rh, Ir and NiAl, derived from measurements (three are those of functionals that match molecular beams, one of them RPBE), the mean absolute error was 0.41 eV (46% of the mean size) in rev-vdW-DF2, 0.50 (55%) in r²SCAN+rVV10, 0.35 (39%) in optB88-vdW and 0.16 (18%) in RPBE. On average rev-vdW-DF2 put the 7 from the gas 0.56 eV (77%) too low, the 5 splittings on the surface 0.29 eV (31%) too low and the 3 recombinations 0.28 eV (22%) too high. In rev-vdW-DF2, 29 differences between them of over 0.2 eV (0.87 on average) were 58% off, and 86% had the right sign. So rev-vdW-DF2 missed our pass mark (0.2 eV and 25%, with differences under 50% off and 85% right in sign). RPBE met it. Trends between faces are barely tested. No measured case had a halogen, a precursor or a large ligand, or was on Mo or a silicide.", "Against 9 binding energies of H, O and small molecules on Ru, Rh and Ir, derived from measurements, the mean absolute error was 0.33 eV (29% of the mean size) in rev-vdW-DF2, 0.49 (43%) in r²SCAN+rVV10, 0.33 (29%) in optB88-vdW and 0.29 (25%) in RPBE. In rev-vdW-DF2, all of them were too strong. RPBE's error is mostly that of NH₃ and two alkanes, which it binds too weakly or not at all. In rev-vdW-DF2, 7 differences between them of over 0.2 eV (0.61 on average) were 25% off, and 100% had the right sign. So rev-vdW-DF2 missed our pass mark (0.2 eV and 25%, with differences under 50% off and 85% right in sign). Trends between faces are barely tested. No measured case had a halogen, a precursor or a large ligand, or was on Mo or a compound."], "this_network": {"fragments": 41, "steps": {"with a saddle": 58, "with no saddle on their lowest proposed path": 1, "dropped, since a fragment of theirs falls apart by itself": 1}, "layers": 14}, "how_steps_are_given": "Each functional's list is the reaction energy and the barrier (electronic, in eV), and log10 of the rate constant per second at 200, 300 and 400 °C. All are for the bare face, and count from reactants that lie apart, so crowding changes them. A rate is the constant times each reactant's coverage, and a landing's is for one site at its dose's pressure. The bonds and the prefactor are rev-vdW-DF2's, and the prefactor goes with the electronic barrier at 300 °C. The lists of fastest steps rank only scissions, chosen transfers and desorption, and not additions or most other reverse steps, which may be faster.", "cycle": {"simulation": "rev-vdW-DF2's at 100 °C", "outcome": "self-limited growth, with solid C favoured; a dose converts or removes nearly all of the main solid within reach, so the amounts may depend on that assumed depth", "its last cycle's balance for each Co atom, to two figures, without traces but with side reactions, which an endless supply of gas can make huge": "Co(CO)4(g) + 2 SiH4(g) → CoSi2(s) + 4 CO(g) + 4 H2(g)", "route": "One closed route along that cycle's net flows, for one unit of CoSi2. Others run beside it, so its net reaction needn't be the balance.", "net": {"reaction": "Co(CO)4(g) + 2 SiH4(g) → CoSi2(s) + 4 CO(g) + 4 H2(g)", "electronic energy, and free energy at 200, 300 and 400 °C with each gas at 1 bar, in eV": {"rev-vdW-DF2": [0.57, -2.52, -3.1, -3.69], "r²SCAN+rVV10": [0.83, -2.26, -2.84, -3.43], "optB88-vdW": [0.84, -2.25, -2.83, -3.42], "RPBE": [0.94, -2.15, -2.73, -3.31]}, "agreement": "The functionals agree on the sign at 300 °C, where they differ by up to 0.37 eV, or 13% of its mean size.", "by_other_methods": {"about": "Enthalpy at 298 K, partly from measurement. The gases and the solid's free atoms are in each method, in Gaussians, with rev-vdW-DF2's vibrations. The atoms condense by their elements' measured enthalpies of sublimation (CRC Handbook, 2000), and a compound forms from its elements in rev-vdW-DF2. It has no spin–orbit coupling, whose lowering of a heavy atom would put deposition further downhill. No rate or simulation uses it. Against the tabulated enthalpies of 12 reductions of gaseous halides and oxides by H₂, the mean absolute error was 0.46 eV (20% of the mean size) in ωB97M-V, 0.55 (23%) in ωB97M(2) and 0.35 (15%) in CCSD(T). So ωB97M-V missed our pass mark (0.5 eV and 15%). On the 26 reactions by which the slabs' methods were checked, the mean absolute error was 0.72 eV (21% of the mean size) in ωB97M-V, 0.85 (25%) in ωB97M(2) and 0.32 (9.4%) in CCSD(T). On the 3 that burn ligands, the mean absolute error was 1.68 eV (2.7% of the mean size) in ωB97M-V, 1.68 (2.7%) in ωB97M(2) and 0.32 (2.1%) in CCSD(T) (on the 1 that gave a value). No scored case had Rh or Ir. The double hybrid ωB97M(2) can break down on Ni and Co complexes: it gives 4.0 eV for Ni(CO)4 → Ni + 4 CO, over twice CCSD(T)'s 1.9. No scored case had Co.", "enthalpy_at_25_°C_eV": {"ωB97M-V": -1.69, "ωB97M(2)": 1.18}}}, "doses": [{"dose": "Co2(CO)8", "sum": "Co(CO)4(g) + Si* → CoSi(s) + 4 CO(g)", "steps": [{"step": "Co(CO)4(g) → Co(CO)4*", "rev-vdW-DF2": [-1.82, 0.0, 2.8, 3.7, 3.7], "r²SCAN+rVV10": [-2.02, 0.0, 3.7, 3.7, 3.7], "optB88-vdW": [-1.77, 0.0, 3.1, 3.7, 3.7], "RPBE": [-0.4, 0.0, 1.3, 0.7, 0.4]}, {"step": "Co(CO)4* → Co(CO)3* + CO*", "rev-vdW-DF2": [-2.02, 0.0, 13.0, 13.1, 13.1], "r²SCAN+rVV10": [-2.07, 0.0, 13.0, 13.1, 13.1], "optB88-vdW": [-2.01, 0.0, 13.0, 13.1, 13.1], "RPBE": [-2.28, 0.0, 13.0, 13.1, 13.1], "bonds_at_the_saddle": "Co–C 3.75 Å", "log10_prefactor": 13.1}, {"step": "Co(CO)3* → Co(CO)2* + CO*", "rev-vdW-DF2": [-0.3, 0.31, 9.8, 10.4, 10.8], "r²SCAN+rVV10": [-0.3, 0.44, 8.4, 9.2, 9.7], "optB88-vdW": [-0.36, 0.28, 10.1, 10.6, 10.9], "RPBE": [-0.39, 0.3, 9.9, 10.4, 10.8], "bonds_at_the_saddle": "Co–C 2.16 Å", "log10_prefactor": 13.1}, {"step": "Co(CO)2* → Co(CO)* + CO*", "note": "Its lowest proposed path had no saddle. Any further barrier is the height of a pose on that path over the lowest one.", "rev-vdW-DF2": [-1.37, 0.12, 12.2, 12.5, 12.7], "r²SCAN+rVV10": [-1.51, 0.19, 11.4, 11.8, 12.1], "optB88-vdW": [-1.23, 0.22, 11.1, 11.6, 11.9], "RPBE": [-1.32, 0.22, 11.1, 11.6, 12.0], "log10_prefactor": 13.5}, {"step": "Co(CO)* → Co* + CO*", "rev-vdW-DF2": [-0.18, 0.56, 6.8, 7.8, 8.5], "r²SCAN+rVV10": [-0.1, 0.66, 5.8, 7.0, 7.8], "optB88-vdW": [-0.23, 0.59, 6.5, 7.6, 8.3], "RPBE": [-0.23, 0.62, 6.2, 7.3, 8.1], "bonds_at_the_saddle": "Co–C 2.11 Å", "log10_prefactor": 12.7}, {"step": "CO* → CO(g)", "times": "4", "rev-vdW-DF2": [1.72, 1.72, -1.8, 1.2, 3.3], "r²SCAN+rVV10": [1.85, 1.85, -3.2, 0.1, 2.4], "optB88-vdW": [1.71, 1.71, -1.7, 1.3, 3.4], "RPBE": [1.39, 1.39, 1.7, 4.1, 5.8], "log10_prefactor": 16.3}, {"step": "Co* → Co(s)", "reaction_energy_eV": {"rev-vdW-DF2": 1.18, "r²SCAN+rVV10": 1.08, "optB88-vdW": 1.07, "RPBE": 1.26}}, {"step": "1/2 Co(s) + Si* → 1/2 CoSi2(s)", "times": "2", "reaction_energy_eV": {"rev-vdW-DF2": -0.68, "r²SCAN+rVV10": -0.55, "optB88-vdW": -0.61, "RPBE": -0.56}}, {"step": "CoSi2(s) → CoSi(s) + Si*", "reaction_energy_eV": {"rev-vdW-DF2": 0.18, "r²SCAN+rVV10": 0.16, "optB88-vdW": 0.19, "RPBE": 0.08}}]}, {"dose": "SiH4", "sum": "CoSi(s) + 2 SiH4(g) → CoSi2(s) + 4 H2(g) + Si*", "steps": [{"step": "SiH4(g) → SiH3* + H*", "times": "2", "note": "No minimum was found for SiH4*, whose pieces stand for it.", "rev-vdW-DF2": [-1.28, 0.0, 5.2, 5.1, 5.1], "r²SCAN+rVV10": [-1.64, 0.0, 5.2, 5.1, 5.1], "optB88-vdW": [-1.17, 0.0, 5.2, 5.1, 5.1], "RPBE": [-0.72, 0.0, 5.2, 5.1, 5.1]}, {"step": "SiH3* → SiH2* + H*", "times": "2", "rev-vdW-DF2": [0.03, 0.17, 11.9, 12.2, 12.4], "r²SCAN+rVV10": [-0.13, 0.16, 12.1, 12.3, 12.5], "optB88-vdW": [0.15, 0.2, 11.6, 11.9, 12.2], "RPBE": [0.06, 0.19, 11.7, 12.0, 12.3], "bonds_at_the_saddle": "Si–H 2.33 Å", "log10_prefactor": 13.7}, {"step": "SiH2* → SiH* + H*", "times": "2", "rev-vdW-DF2": [-0.36, 0.02, 12.9, 12.9, 12.9], "r²SCAN+rVV10": [-0.53, 0.0, 13.0, 13.1, 13.1], "optB88-vdW": [-0.28, 0.09, 12.2, 12.3, 12.4], "RPBE": [-0.4, 0.0, 13.0, 13.1, 13.1], "bonds_at_the_saddle": "Si–H 2.02 Å", "log10_prefactor": 13.1}, {"step": "SiH* → Si* + H*", "times": "2", "rev-vdW-DF2": [0.36, 0.63, 7.0, 8.1, 8.9], "r²SCAN+rVV10": [0.41, 0.77, 5.5, 6.9, 7.9], "optB88-vdW": [0.27, 0.56, 7.8, 8.8, 9.5], "RPBE": [0.41, 0.68, 6.4, 7.7, 8.5], "bonds_at_the_saddle": "Si–H 2.20 Å", "log10_prefactor": 13.7}, {"step": "CoSi(s) + Si* → CoSi2(s)", "reaction_energy_eV": {"rev-vdW-DF2": -0.18, "r²SCAN+rVV10": -0.16, "optB88-vdW": -0.19, "RPBE": -0.08}}, {"step": "2 H* → H2*", "times": "4", "rev-vdW-DF2": [0.13, 0.34, 10.7, 11.4, 11.8], "r²SCAN+rVV10": [0.29, 0.49, 9.2, 10.1, 10.7], "optB88-vdW": [0.09, 0.34, 10.7, 11.4, 11.8], "RPBE": [0.07, 0.31, 11.1, 11.7, 12.1], "bonds_at_the_saddle": "H–H 1.38 Å", "log10_prefactor": 14.4}, {"step": "H2* → H2(g)", "times": "4", "rev-vdW-DF2": [0.39, 0.39, 11.3, 11.8, 12.2], "r²SCAN+rVV10": [0.52, 0.52, 9.9, 10.7, 11.2], "optB88-vdW": [0.36, 0.36, 11.6, 12.1, 12.4], "RPBE": [0.22, 0.22, 13.0, 13.1, 13.1], "log10_prefactor": 15.3}]}]}, "competing_reactions": {"fastest_steps_of_each_reactant_and_ligand": {"Co(CO)4*": [{"step": "Co(CO)4* → Co(CO)3* + CO*", "values": "as above"}, {"step": "Co(CO)4* → Co(CO)4(g)", "rev-vdW-DF2": [1.82, 1.82, 0.3, 3.6, 5.8], "r²SCAN+rVV10": [2.02, 2.02, -1.8, 1.8, 4.3], "optB88-vdW": [1.77, 1.77, 0.9, 4.0, 6.2], "RPBE": [0.4, 0.4, 13.0, 13.1, 13.1], "log10_prefactor": 19.6}], "CO*": [{"step": "CO* → CO(g)", "values": "as above"}, {"step": "CO* → C* + O*", "rev-vdW-DF2": [-0.12, 2.06, -9.5, -5.8, -3.2], "r²SCAN+rVV10": [-0.36, 2.14, -10.3, -6.5, -3.8], "optB88-vdW": [-0.15, 2.07, -9.5, -5.8, -3.2], "RPBE": [0.16, 2.39, -13.0, -8.6, -5.6], "bonds_at_the_saddle": "C–O 1.78 Å", "log10_prefactor": 12.4}]}, "the_precursor_alone": {"about": "One dose and purge of the precursor on the clean face at 400 °C, in rev-vdW-DF2's simulation.", "gases_given_off_less_taken_up_per_nm2": {"CO(g)": 320, "Co(CO)4(g)": -82}, "left_on_each_nm2": {"Co(CO)*": 5.5, "Co*": 5.0}, "one_of_its_routes": "Co(CO)4(g) → Co(s) + 4 CO(g)", "steps": [{"step": "Co(CO)4(g) → Co(CO)4*", "values": "as above"}, {"step": "Co(CO)4* → Co(CO)3* + CO*", "values": "as above"}, {"step": "Co(CO)3* → Co(CO)2* + CO*", "values": "as above"}, {"step": "Co(CO)2* → Co(CO)* + CO*", "values": "as above"}, {"step": "Co(CO)* → Co* + CO*", "values": "as above"}, {"step": "CO* → CO(g)", "times": "4", "values": "as above"}, {"step": "Co* → Co(s)", "values": "as above"}]}, "by_thermodynamics": {"about": "Each reactant's most favourable overall reaction by itself or with the film, whatever its rate, among the calculated solids and this network's gases, by rev-vdW-DF2's free energy at 300 °C.", "Co2(CO)8": {"reaction": "7 CoSi2(s) + Co(CO)4(g) → 8 CoSi(s) + 2 SiO2(s) + 4 SiC(s)", "electronic energy, and free energy at 200, 300 and 400 °C with each gas at 1 bar, in eV": {"rev-vdW-DF2": [-14.39, -12.35, -11.95, -11.54], "r²SCAN+rVV10": [-15.42, -13.38, -12.98, -12.57], "optB88-vdW": [-14.68, -12.64, -12.24, -11.83], "RPBE": [-11.24, -9.2, -8.8, -8.38]}, "agreement": "The functionals agree on the sign at 300 °C, where they differ by up to 4.18 eV, or 36% of its mean size."}, "SiH4": {"reaction": "SiH4(g) → Si(s) + 2 H2(g)", "electronic energy, and free energy at 200, 300 and 400 °C with each gas at 1 bar, in eV": {"rev-vdW-DF2": [-0.24, -0.74, -0.84, -0.94], "r²SCAN+rVV10": [-0.18, -0.69, -0.78, -0.88], "optB88-vdW": [-0.2, -0.7, -0.8, -0.9], "RPBE": [0.0, -0.51, -0.6, -0.7]}, "agreement": "The functionals agree on the sign at 300 °C, where they differ by up to 0.24 eV, or 32% of its mean size."}}, "decomposition_in_the_gas": {"method": "Single points in Gaussian bases in our DFT code, on PBE0-D3(BJ) structures, for the single steps that a search with the learned potential OrbMol-v2 found likeliest. Saddles have transition-state theory's rates, and bonds that break without one a ceiling, from rejoining at every collision. The rates are for 10 Pa of the vapour in 100 Pa of N2, and are forward ones alone, so less is lost where the products rejoin. Surfaces, chains and routes of several steps aren't counted, and can be far faster. Against 5 measured rates of silanes' and aluminium alkyls' eliminations at high pressure, the rates were off by a mean factor of 18.1 in ωB97M-V, 19.8 in PBE0-D3(BJ) and 86.0 in r²SCAN-D4. As free-energy barriers, in ωB97M-V, 8 differences between them of over 0.2 eV (0.68 on average) were 29% off, and 100% had the right sign. So ωB97M-V missed our pass mark (tenfold, with differences under 50% off and 85% right in sign). No transition metal's rate was checked, nor the slowing at low pressure. These rates aren't in the simulation.", "Co2(CO)8": {"fastest_at_400_°C": "Co(CO)4 → Co(CO)3 + CO", "doubts": ["Some of these results are doubtful; see the notes after them."], "log10 of a ceiling on the calculated channels' forward rate per second at 200, 300 and 400 °C": {"ωB97M-V": [3.9, 5.0, 5.7], "PBE0-D3(BJ)": [2.6, 4.2, 5.1], "r²SCAN-D4": [4.0, 2.8, 4.0], "ωB97M(2)": [-4.2, -0.1, 2.8], "CCSD(T)": [4.8, 3.4, 4.5]}, "note": "The rate also counts the bridged molecule's own channels, which fade as it splits, so it can fall with temperature.", "notes_on_the_results": {"doubts": ["ωB97M-V's energy of Co(CO)4 → Co(CO)3 + CO is 36 kJ/mol below CCSD(T)'s 147 (both electronic), so the main value is unsure.", "The energy of Co(CO)4 → Co(CO)3 + CO by ωB97M(2) lies 40 kJ/mol outside the other functionals' 111 to 160 (all electronic). Either side may be wrong."]}}, "SiH4": {"fastest_at_400_°C": "SiH4 → SiH2 + H2", "doubts": ["This molecule is one of the check's. At 837 °C and high pressure, ωB97M-V's rate for single molecules is 7.4 times too slow."], "log10 of the calculated channels' forward rate per second at 200, 300 and 400 °C": {"ωB97M-V": [-13.9, -9.4, -6.3], "PBE0-D3(BJ)": [-14.8, -10.2, -6.9], "r²SCAN-D4": [-15.2, -10.5, -7.2], "ωB97M(2)": [-14.9, -10.2, -7.0], "CCSD(T)": [-14.4, -9.8, -6.7]}}}}, "simulated_growth": {"about": "Simulated every 25 °C. Growth is the metal's atoms a nm² in the last cycle, and counts from 0.15. It's unlimited, as in chemical vapour deposition, if it's over 30 or if a dose of the precursor by itself still deposits over a quarter as much after 200 to 1,900 s of it, on the shared steps, which lack any traps or routes that this cycle's add. That deposit may then still be changing, by tenfold or more. What one reactant deposits otherwise is named at about that share, and etching is a net loss of the metal. Such rates assume an endless supply of gas. Self-limited growth needn't be saturated, since the cycle may clear the residues that stop a reactant by itself. A window is where growth is self-limited, the metal's share of the deposit is within 9 at.% of the film's, the precursor doesn't go on depositing with its residues, and no foreign solid is named. One is named only if it's favoured at the end of every dose (in unlimited growth, of the precursor's), among the elements and the incomplete set of compounds, nearly all binary, that were calculated. The face also has to hold over one atom a nm² of each of its foreign elements, even if only in whole ligands, so a solid may be favoured within a window too. Of several, the one that gains most for each of its atoms is named, though another may be more stable. All four functionals put every checked deposition from a halide, a carbonyl or RuO4 too far uphill, by about half of its enthalpy's mean size, so a lack of growth, or etching, may be false even where they agree.", "doubt": "Any metal from the precursor by itself grows at this compound face's rates, though it would soon cover the face, so such growth may be false. The precursor's carbon has no sink in the model's main runs, so any that stays shuts the face, and limits the growth by assumption. A lack of deposition by the precursor alone, or a window's upper end, is therefore no sign that it's stable. In the other limit, if its carbon can also become graphite with no barrier, which may be too easy, the precursor alone first goes on depositing at 225 °C in rev-vdW-DF2. Only bare C atoms and chains become graphite, so any other fragments can jam the face, and delay that by over 100 K. In rev-vdW-DF2 at 100 to 400 °C a dose converts or removes nearly all of the main solid in the one layer within reach, so with a deeper reach it might go on. Whether rev-vdW-DF2 has a window rests on which adsorbates are assumed to crowd each other.", "rev-vdW-DF2": {"outcomes": {"50 °C": "self-limited growth, with solid SiO2 favoured", "75 °C": "self-limited growth, with solid SiC favoured", "100 to 125 °C": "self-limited growth, with solid C favoured; a dose converts or removes nearly all of the main solid within reach, so the amounts may depend on that assumed depth", "150 °C": "self-limited growth, with solid SiC favoured; a dose converts or removes nearly all of the main solid within reach, so the amounts may depend on that assumed depth", "175 to 475 °C": "unlimited growth, with solid C favoured; a dose converts or removes nearly all of the main solid within reach, so the amounts may depend on that assumed depth", "500 to 650 °C": "unlimited growth, with solid C favoured"}, "°C": [100, 150, 200, 250, 300, 350, 400], "Co in a cycle": [28, 30, 31, 35, 53, 68, 110], "Si in a cycle": [56, 59, 62, 71, 110, 140, 220], "Co from the precursor alone, with no sink for its carbon": [0, 0.03, 0.13, 1.2, 5.4, 19, 58], "Co from the precursor alone, if its residues can form solids, and its carbon graphite, with no barrier": [0, 0.03, 0.13, 1.2, 5.4, 19, 58], "C left in broken ligands by its first dose": [0, 0, 0, 0, 0, 0, 0]}, "r²SCAN+rVV10": {"outcomes": {"50 °C": "self-limited growth, with solid SiO2 favoured", "75 °C": "self-limited growth, with solid SiC favoured", "100 °C": "self-limited growth, with solid SiC favoured; a dose converts or removes nearly all of the main solid within reach, so the amounts may depend on that assumed depth", "125 to 450 °C": "unlimited growth, with solid C favoured; a dose converts or removes nearly all of the main solid within reach, so the amounts may depend on that assumed depth", "475 to 650 °C": "unlimited growth, with solid C favoured"}, "°C": [100, 150, 200, 250, 300, 350, 400], "Co in a cycle": [28, 31, 32, 34, 42, 62, 110], "Si in a cycle": [56, 61, 63, 68, 83, 120, 220], "Co from the precursor alone, with no sink for its carbon": [0.0096, 0.12, 0.82, 2.6, 7.8, 24, 71], "Co from the precursor alone, if its residues can form solids, and its carbon graphite, with no barrier": [0.0096, 0.12, 0.82, 2.6, 7.8, 24, 71], "C left in broken ligands by its first dose": [0, 0, 0, 0, 0, 0, 0]}, "optB88-vdW": {"outcomes": {"50 °C": "self-limited growth, with solid SiO2 favoured", "75 °C": "self-limited growth, with solid SiC favoured; a dose converts or removes nearly all of the main solid within reach, so the amounts may depend on that assumed depth", "100 °C": "self-limited growth, with solid C favoured; a dose converts or removes nearly all of the main solid within reach, so the amounts may depend on that assumed depth", "125 to 425 °C": "unlimited growth, with solid C favoured; a dose converts or removes nearly all of the main solid within reach, so the amounts may depend on that assumed depth", "450 to 650 °C": "unlimited growth, with solid C favoured"}, "°C": [100, 150, 200, 250, 300, 350, 400], "Co in a cycle": [29, 31, 34, 56, 72, 120, 290], "Si in a cycle": [57, 62, 68, 110, 140, 250, 580], "Co from the precursor alone, with no sink for its carbon": [0.0088, 0.044, 0.67, 5.1, 21, 75, 240], "Co from the precursor alone, if its residues can form solids, and its carbon graphite, with no barrier": [0.0088, 0.044, 0.67, 5.1, 21, 75, 240], "C left in broken ligands by its first dose": [0, 0, 0, 0, 0, 0, 0]}, "RPBE": {"outcomes": {"50 °C": "no growth of CoSi2", "75 °C": "self-limited growth", "100 °C": "self-limited growth, with solid SiC favoured", "125 to 175 °C": "self-limited growth", "200 to 500 °C": "self-limited growth; a dose converts or removes nearly all of the main solid within reach, so the amounts may depend on that assumed depth", "525 to 625 °C": "unlimited growth; a dose converts or removes nearly all of the main solid within reach, so the amounts may depend on that assumed depth", "650 °C": "unlimited growth"}, "°C": [100, 150, 200, 250, 300, 350, 400], "Co in a cycle": [1.0, 8.5, 24, 29, 29, 29, 28], "Si in a cycle": [2.1, 17, 48, 59, 58, 57, 56], "Co from the precursor alone, with no sink for its carbon": [0.015, 0.019, 0.024, 0.03, 0.042, 0.12, 0.61], "Co from the precursor alone, if its residues can form solids, and its carbon graphite, with no barrier": [0.015, 0.019, 0.024, 0.03, 0.042, 0.12, 0.61], "C left in broken ligands by its first dose": [0, 0, 0, 0, 0, 0, 0], "at_50_°C_where_the_cycles_give_no_growth": {"left_on_each_nm2": {"Si*": 15, "CO*": 4.4, "Co*": 3.2, "Co(CO)*": 0.57}, "most_limiting_step": "CO* → CO(g), in the dose and purge of Co2(CO)8. Its barrier on the bare face is 1.39 eV. Made ten times faster both ways, it raises the growth a few cycles later from 0.062 to 0.12, the most of 12 tried that pile up no residue. Over the last 20 of 200 more cycles the mean growth is 0.16 with that haste, and 0.062 without."}}, "rev-vdW-DF2, if every adsorbate crowds every other": {"50 °C": "self-limited growth, with solid SiO2 favoured", "75 to 100 °C": "self-limited growth, with solid C favoured; a dose converts or removes nearly all of the main solid within reach, so the amounts may depend on that assumed depth", "125 to 150 °C": "self-limited growth; a dose converts or removes nearly all of the main solid within reach, so the amounts may depend on that assumed depth", "175 to 225 °C": "no growth of CoSi2", "250 °C": "self-limited growth; a dose converts or removes nearly all of the main solid within reach, so the amounts may depend on that assumed depth", "275 °C": "unlimited growth, with solid C favoured; a dose converts or removes nearly all of the main solid within reach, so the amounts may depend on that assumed depth", "300 to 350 °C": "unlimited growth; a dose converts or removes nearly all of the main solid within reach, so the amounts may depend on that assumed depth", "375 to 450 °C": "self-limited growth; a dose converts or removes nearly all of the main solid within reach, so the amounts may depend on that assumed depth", "475 to 650 °C": "no growth of CoSi2"}}, "one_simulated_cycle": {"about": "Cycle 35 of rev-vdW-DF2's simulation at 100 °C, on each nm². Only the largest amounts are given.", "doses": [{"dose": "Co2(CO)8", "gases_given_off_less_taken_up": {"CO(g)": 110, "Co(CO)4(g)": -28}, "left_after_its_purge": {"Co(CO)*": 5.6, "Co*": 5.0}, "change_in_solids": {"CoSi(s)": 25, "CoSi2(s)": -5.0}}, {"dose": "SiH4", "gases_given_off_less_taken_up": {"H2(g)": 110, "SiH4(g)": -56, "CO(g)": 0.65}, "left_after_its_purge": {"Si*": 15, "CO*": 5.0, "Co*": 2.5}, "change_in_solids": {"CoSi2(s)": 33, "CoSi(s)": -25}}]}, "simulated_window_up_to_400_°C": {"rev-vdW-DF2": "none", "r²SCAN+rVV10": "none", "optB88-vdW": "none", "RPBE": "75 and 125 to 400 °C", "agreement": "The functionals disagree on whether there is one.", "rev-vdW-DF2, if every adsorbate crowds every other": "125 to 150, 250 and 375 to 400 °C", "what the precursor's own deposition leaves of each window if its carbon can also become graphite with no barrier": {"RPBE": "75 and 125 to 400 °C"}, "self-limited growth, without the window's other conditions": {"rev-vdW-DF2": "50 to 150 °C", "r²SCAN+rVV10": "50 to 100 °C", "optB88-vdW": "50 to 100 °C", "RPBE": "75 to 400 °C"}}}